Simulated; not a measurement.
{"material": "amorphous SiO₂/largely crystalline HfO₂ with an oxide layer of 50% Li and 50% U", "family": "dipole layers between amorphous silica and largely crystalline hafnia", "design": {"dopant": "Li", "codopant": "U", "share": 50}, "added_cations_1e14_per_cm2": {"Li": 3.63, "U": 3.63}, "method": "Learned potentials made this structure. NEP89 quenched the two films, and PET-MAD relaxed them, and then, with every mass set to 25 u, melted the middle of the stack at 5000 K, held it at 3200 K for 4.5 ps, cooled it to 1400 K in 9 ps and then to 100 K, and relaxed it. r²SCAN at 500 eV (PAW, Γ point, dipole correction) then relaxed it for up to 12 steps, towards 0.12 eV/Å. Atoms tagged 0 stayed where the potentials put them, and those tagged 2 moved as one body. The undoped stacks' and crystalline oxides' values were calculated beforehand in the DFT code, with the same PAW files. A threshold shift is the vacuum step of a blank, which is the same stack with a layer of HfO₂, less this stack's.", "check_against_measurements": "This method missed its check: for six elements, differences between mean shifts were 0.32 V off, where 0.25 was allowed and predicting no change gives 0.44. That supports a large change's direction, and not its size. The other quantities are unchecked. No measured shift was compared for Li. No measured shift was compared for U.", "limits": "There is no silicon channel, gate metal or fixed charge, and the layer was put at the interface by hand. The potentials have no explicit long-range electrostatics. PET-MAD's energies favour large dipoles more than r²SCAN's do, so it probably exaggerates differences between layers. The slab's free faces can set its gap. The melt's height is fixed by an assumed volume for each oxide, which the added thickness mostly repeats.", "note": "This is one small glass. Its step scatters from glass to glass by 0.6 to 1.2 V, depending on the layer, so only the mean of many is a prediction. A state's shares are as the DFT code divides it among the atoms, and another division would give other shares.", "zero_of_the_shifts": "The blank only adds HfO₂ to HfO₂, which should shift nothing, yet its vacuum step lies 0.26 ± 0.05 V from that of the stack with no layer, for an unknown cause. So the zero of these shifts is unsure by about that much, and those from the blank were mostly more negative than the measured ones.", "threshold_shift_of_all_cells_V": {"mean": -0.603, "standard_error": 0.077, "cells": 122, "mean_from_the_stack_with_no_layer": -0.338}, "r2SCAN": {"vacuum_step_hafnia_less_silica_eV": -1.772, "slab_gap_eV": 1.323, "highest_filled_state_shares": {"O": 0.91, "Si": 0.03, "Hf": 0.0, "Li": 0.01, "U": 0.05}, "lowest_empty_state_shares": {"O": 0.11, "Si": 0.0, "Hf": 0.01, "Li": 0.0, "U": 0.88}, "threshold_shift_V": 0.248, "largest_force_left_eV_per_angstrom": 0.114, "dopants": {"Li": {"effective_coordination_number": 3.43, "oxygen_bond_angstrom": 1.981, "share_of_its_oxygens_on_Si": 0.69, "share_of_its_oxygens_on_Hf": 0.23}, "U": {"effective_coordination_number": 5.15, "oxygen_bond_angstrom": 2.062, "share_of_its_oxygens_on_Si": 0.41, "share_of_its_oxygens_on_Hf": 0.45}}, "Si_O_Si_bridges": 39, "oxygens_on_one_Si": 19, "O_O_bonds": 0}, "structure_from_the_learned_potentials": {"cell_angstrom": [10.5, 10.5, 29.0], "elements": "O Si Si O O O Si O O O O Si O Si Si O Si Si O O O Si Si O O O O O O O O O Si O O O Si Si O O O Si O O O O Si O Si O Si O O O O Si O O Si Si O O Si Si O O Si O Si O O O Hf O O Hf O O Hf O O O Hf Hf Hf O O Hf O O Hf O O Hf O O O Hf O O O O O O Hf Hf O O O O O O O O O O O Hf Hf O O O O O O Hf Hf O O Hf O O Hf Hf Hf O O O O Hf O Hf Hf Hf Li O O O O O O O U Li Li O O Li U O O O U O O U", "tags": "1101111001111010111110111011011110010100000000110000011001111100100100001221221122211221221112221111111221112112122212211121221222112222211112211111111111111111111111", "positions_angstrom": [[1.426, 2.622, 9.87], [1.522, 7.939, 9.459], [0.545, 3.571, 8.89], [0.375, 6.212, 20.12], [10.191, 4.518, 9.896], [7.294, 3.016, 16.268], [4.983, 1.924, 11.464], [4.433, 6.752, 5.303], [5.133, 9.379, 5.799], [1.668, 9.079, 10.616], [4.847, 5.452, 9.556], [0.392, 9.32, 11.631], [0.63, 1.318, 15.135], [8.955, 9.348, 6.939], [4.209, 1.14, 14.392], [5.259, 4.156, 5.359], [3.918, 4.106, 14.702], [7.843, 7.148, 15.881], [10.447, 7.903, 12.272], [6.473, 2.527, 11.521], [8.781, 3.804, 11.958], [8.358, 6.497, 8.193], [1.384, 0.961, 13.731], [3.983, 2.539, 15.219], [3.732, 2.906, 11.07], [4.256, 7.725, 7.74], [8.42, 6.765, 9.813], [8.208, 6.41, 12.393], [6.817, 6.023, 8.116], [4.964, 0.727, 10.392], [7.545, 6.699, 17.463], [4.755, 1.356, 12.926], [5.74, 10.168, 9.474], [9.848, 2.943, 7.915], [9.446, 10.3, 8.153], [4.392, 4.449, 13.249], [4.066, 5.213, 5.737], [2.111, 3.077, 11.334], [5.896, 3.523, 7.769], [5.955, 1.586, 5.843], [10.474, 4.151, 5.626], [6.244, 3.152, 6.223], [1.408, 8.662, 7.976], [2.59, 8.597, 5.735], [10.284, 9.016, 6.014], [8.441, 7.936, 7.513], [7.864, 3.066, 10.87], [8.627, 1.843, 10.053], [6.064, 0.06, 6.457], [7.864, 3.404, 6.036], [1.165, 8.214, 6.443], [2.559, 4.74, 5.289], [1.379, 4.453, 7.792], [7.36, 10.138, 9.663], [1.654, 2.165, 12.627], [1.242, 4.994, 6.24], [0.971, 6.608, 6.272], [2.722, 6.825, 9.501], [7.427, 7.748, 18.963], [8.843, 0.276, 9.629], [5.413, 8.664, 9.96], [7.238, 4.19, 9.851], [9.262, 3.897, 6.701], [3.867, 6.323, 8.53], [2.805, 0.369, 14.26], [5.434, 0.229, 7.957], [4.122, 8.143, 6.142], [0.317, 6.979, 9.891], [6.134, 4.733, 8.83], [9.126, 5.378, 7.343], [7.634, 10.082, 6.3], [3.843, 5.244, 7.336], [3.637, 2.159, 18.366], [5.538, 7.634, 21.894], [5.537, 10.358, 21.701], [6.537, 4.759, 16.74], [9.038, 7.634, 21.893], [7.29, 5.148, 23.656], [0.018, 8.135, 17.317], [5.186, 0.678, 17.961], [9.04, 10.357, 21.701], [0.287, 2.707, 23.706], [9.038, 3.855, 23.282], [9.246, 5.126, 19.483], [0.486, 1.626, 17.106], [3.787, 5.149, 23.656], [9.036, 2.384, 21.893], [7.149, 1.967, 17.908], [3.787, 7.957, 23.708], [7.288, 2.706, 23.711], [8.96, 10.402, 19.267], [5.359, 3.224, 18.044], [2.368, 4.548, 15.015], [9.039, 9.104, 23.284], [0.288, 7.956, 23.707], [0.289, 10.399, 23.658], [5.426, 6.727, 12.104], [1.794, 4.644, 19.586], [0.034, 3.713, 19.662], [9.177, 1.741, 18.142], [7.352, 6.442, 19.992], [9.313, 7.752, 15.658], [10.049, 5.912, 17.666], [0.287, 5.149, 23.656], [2.039, 3.854, 23.282], [5.44, 4.645, 19.63], [3.786, 6.268, 20.065], [5.277, 0.273, 15.19], [7.288, 10.397, 23.658], [3.858, 8.992, 19.708], [7.436, 4.075, 18.898], [9.04, 5.108, 21.698], [1.882, 3.105, 17.916], [2.039, 10.357, 21.701], [5.539, 5.108, 21.7], [5.539, 2.383, 21.895], [7.202, 1.124, 19.958], [5.539, 3.855, 23.283], [7.288, 6.519, 22.182], [10.36, 10.105, 17.511], [3.71, 1.01, 20.059], [4.006, 8.443, 16.745], [2.039, 2.383, 21.893], [7.36, 9.074, 20.068], [3.788, 2.707, 23.709], [3.788, 1.268, 22.184], [5.845, 9.567, 16.55], [7.289, 7.956, 23.71], [2.037, 5.108, 21.699], [2.038, 9.104, 23.283], [7.474, 10.391, 17.555], [9.022, 8.267, 18.694], [0.287, 6.518, 22.181], [5.539, 9.105, 23.284], [0.287, 1.268, 22.183], [2.038, 7.635, 21.891], [3.788, 10.398, 23.659], [0.292, 0.505, 20.024], [5.927, 8.345, 18.387], [2.072, 10.109, 19.554], [2.258, 0.662, 17.854], [7.287, 1.269, 22.184], [3.788, 6.519, 22.182], [5.62, 10.08, 19.664], [8.392, 4.779, 13.574], [6.752, 8.229, 15.426], [5.242, 5.824, 18.096], [0.655, 10.283, 12.906], [3.647, 3.671, 19.824], [2.336, 5.712, 17.944], [4.908, 4.963, 15.675], [10.378, 5.415, 13.501], [0.754, 5.249, 16.009], [5.623, 5.805, 13.784], [9.0, 8.047, 13.444], [7.563, 5.698, 15.183], [1.766, 4.642, 11.561], [3.875, 5.237, 11.659], [10.213, 5.737, 11.575], [9.758, 10.055, 10.732], [10.402, 3.594, 16.228], [7.535, 8.966, 12.32], [6.886, 7.592, 11.227], [1.666, 8.356, 18.573], [1.332, 7.079, 15.994], [3.665, 7.314, 18.286]]}, "structure_after_r2SCAN": {"cell_angstrom": [10.5, 10.5, 29.0], "elements": "O Si Si O O O Si O O O O Si O Si Si O Si Si O O O Si Si O O O O O O O O O Si O O O Si Si O O O Si O O O O Si O Si O Si O O O O Si O O Si Si O O Si Si O O Si O Si O O O Hf O O Hf O O Hf O O O Hf Hf Hf O O Hf O O Hf O O Hf O O O Hf O O O O O O Hf Hf O O O O O O O O O O O Hf Hf O O O O O O Hf Hf O O Hf O O Hf Hf Hf O O O O Hf O Hf Hf Hf Li O O O O O O O U Li Li O O Li U O O O U O O U", "tags": "1101111001111010111110111011011110010100000000110000011001111100100100001221221122211221221112221111111221112112122212211121221222112222211112211111111111111111111111", "positions_angstrom": [[1.38, 2.605, 9.869], [1.546, 7.941, 9.437], [0.545, 3.571, 8.89], [0.244, 6.188, 19.782], [10.151, 4.508, 9.87], [7.172, 2.955, 15.936], [4.926, 2.017, 11.385], [4.433, 6.752, 5.303], [5.133, 9.379, 5.799], [1.686, 9.08, 10.592], [4.846, 5.448, 9.55], [0.397, 9.301, 11.577], [0.49, 1.356, 14.958], [8.955, 9.348, 6.939], [4.131, 1.139, 14.283], [5.259, 4.156, 5.359], [3.856, 4.06, 14.562], [7.714, 7.13, 15.599], [10.461, 7.881, 12.238], [6.427, 2.58, 11.561], [8.763, 3.812, 11.925], [8.358, 6.497, 8.193], [1.344, 0.971, 13.642], [3.94, 2.509, 15.177], [3.695, 2.994, 10.912], [4.256, 7.725, 7.74], [8.438, 6.717, 9.821], [8.18, 6.492, 12.357], [6.817, 6.023, 8.116], [4.994, 0.815, 10.331], [7.416, 6.742, 17.19], [4.522, 1.42, 12.788], [5.724, 10.183, 9.471], [9.848, 2.943, 7.915], [9.446, 10.3, 8.153], [4.29, 4.324, 13.082], [4.066, 5.213, 5.737], [2.09, 3.112, 11.29], [5.896, 3.523, 7.769], [5.955, 1.586, 5.843], [10.474, 4.151, 5.626], [6.244, 3.152, 6.223], [1.408, 8.662, 7.976], [2.59, 8.597, 5.735], [10.284, 9.016, 6.014], [8.441, 7.936, 7.513], [7.825, 3.05, 10.864], [8.566, 1.802, 10.073], [6.064, 0.06, 6.457], [7.864, 3.404, 6.036], [1.165, 8.214, 6.443], [2.559, 4.74, 5.289], [1.379, 4.453, 7.792], [7.35, 10.062, 9.647], [1.669, 2.176, 12.567], [1.242, 4.994, 6.24], [0.971, 6.608, 6.272], [2.736, 6.823, 9.518], [7.285, 7.738, 18.67], [8.819, 0.247, 9.616], [5.343, 8.717, 10.045], [7.234, 4.166, 9.835], [9.262, 3.897, 6.701], [3.867, 6.323, 8.53], [2.725, 0.363, 14.256], [5.434, 0.229, 7.957], [4.122, 8.143, 6.142], [0.335, 6.984, 9.857], [6.134, 4.733, 8.83], [9.126, 5.378, 7.343], [7.634, 10.082, 6.3], [3.843, 5.244, 7.336], [3.51, 2.131, 18.012], [5.381, 7.596, 21.561], [5.38, 10.319, 21.368], [6.518, 4.705, 16.506], [8.88, 7.595, 21.56], [7.132, 5.109, 23.322], [-0.13, 8.125, 17.027], [5.024, 0.596, 17.615], [8.883, 10.319, 21.368], [0.13, 2.668, 23.372], [8.881, 3.816, 22.949], [9.109, 5.125, 19.153], [0.322, 1.648, 16.908], [3.63, 5.11, 23.322], [8.879, 2.345, 21.56], [6.99, 1.855, 17.531], [3.63, 7.918, 23.374], [7.13, 2.668, 23.378], [8.808, 10.368, 18.98], [5.271, 3.152, 17.771], [2.327, 4.5, 14.908], [8.882, 9.065, 22.951], [0.131, 7.918, 23.374], [0.132, 10.36, 23.325], [5.469, 6.612, 11.974], [1.656, 4.606, 19.26], [-0.128, 3.694, 19.306], [8.985, 1.697, 17.861], [7.197, 6.422, 19.685], [9.113, 7.877, 15.38], [9.898, 5.95, 17.339], [0.13, 5.11, 23.322], [1.881, 3.815, 22.949], [5.307, 4.589, 19.312], [3.595, 6.215, 19.728], [5.298, 0.261, 14.906], [7.13, 10.358, 23.325], [3.685, 8.933, 19.405], [7.324, 4.102, 18.518], [8.882, 5.069, 21.365], [1.743, 3.091, 17.647], [1.882, 10.318, 21.368], [5.381, 5.07, 21.366], [5.381, 2.345, 21.562], [7.018, 1.087, 19.612], [5.381, 3.816, 22.949], [7.13, 6.481, 21.849], [10.227, 10.092, 17.278], [3.569, 0.963, 19.716], [3.863, 8.357, 16.415], [1.881, 2.344, 21.56], [7.193, 9.054, 19.758], [3.631, 2.669, 23.375], [3.63, 1.229, 21.85], [5.718, 9.46, 16.231], [7.131, 7.917, 23.376], [1.88, 5.069, 21.366], [1.881, 9.065, 22.95], [7.34, 10.29, 17.194], [8.902, 8.247, 18.443], [0.13, 6.48, 21.848], [5.382, 9.066, 22.951], [0.129, 1.23, 21.849], [1.88, 7.596, 21.558], [3.631, 10.359, 23.326], [0.152, 0.527, 19.704], [5.753, 8.311, 18.1], [1.916, 10.088, 19.218], [2.116, 0.644, 17.538], [7.13, 1.23, 21.851], [3.63, 6.481, 21.848], [5.437, 10.047, 19.344], [8.418, 4.642, 13.563], [6.519, 8.064, 15.085], [5.126, 5.78, 17.805], [0.644, 10.279, 12.827], [3.512, 3.63, 19.485], [2.162, 5.714, 17.612], [4.901, 4.959, 15.423], [10.308, 5.371, 13.508], [0.582, 5.239, 15.667], [5.554, 5.683, 13.611], [8.992, 8.178, 13.389], [7.598, 5.625, 14.994], [1.657, 4.663, 11.524], [3.973, 5.238, 11.499], [10.143, 5.758, 11.492], [9.738, 10.004, 10.698], [10.216, 3.604, 15.983], [7.54, 9.034, 12.301], [6.874, 7.665, 11.223], [1.558, 8.33, 18.219], [1.107, 7.08, 15.622], [3.526, 7.274, 17.976]]}, "run_times": ["melt and quench of 2 cells with the learned potential PET-MAD, 64 runs (166 atoms): 2,204 to 5,526 s each on 4 vCPUs (AMD EPYC, Intel Xeon).", "r²SCAN relaxation, 127 runs (166 atoms): 460 to 5,782 s each on 16 vCPUs (AMD EPYC, Intel Xeon).", "HSE06 single point, 4 runs (166 atoms): 668 to 1,312 s each on 16 vCPUs (AMD EPYC, Intel Xeon)."]}